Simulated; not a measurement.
{"material": "amorphous SiO₂/largely crystalline HfO₂ with an oxide layer of 75% Ta and 25% B", "family": "dipole layers between amorphous silica and largely crystalline hafnia", "design": {"dopant": "Ta", "codopant": "B", "share": 25}, "added_cations_1e14_per_cm2": {"B": 1.81, "Ta": 5.44}, "method": "Learned potentials made this structure. NEP89 quenched the two films, and PET-MAD relaxed them, and then, with every mass set to 25 u, melted the middle of the stack at 5000 K, held it at 3200 K for 4.5 ps, cooled it to 1400 K in 9 ps and then to 100 K, and relaxed it. r²SCAN at 500 eV (PAW, Γ point, dipole correction) then relaxed it for up to 12 steps, towards 0.12 eV/Å. Atoms tagged 0 stayed where the potentials put them, and those tagged 2 moved as one body. The undoped stacks' and crystalline oxides' values were calculated beforehand in the DFT code, with the same PAW files. A threshold shift is the vacuum step of a blank, which is the same stack with a layer of HfO₂, less this stack's.", "check_against_measurements": "This method missed its check: for six elements, differences between mean shifts were 0.32 V off, where 0.25 was allowed and predicting no change gives 0.44. That supports a large change's direction, and not its size. The other quantities are unchecked.", "limits": "There is no silicon channel, gate metal or fixed charge, and the layer was put at the interface by hand. The potentials have no explicit long-range electrostatics. PET-MAD's energies favour large dipoles more than r²SCAN's do, so it probably exaggerates differences between layers. The slab's free faces can set its gap. The melt's height is fixed by an assumed volume for each oxide, which the added thickness mostly repeats.", "note": "This is one small glass. Its step scatters from glass to glass by 0.6 to 1.2 V, depending on the layer, so only the mean of many is a prediction. A state's shares are as the DFT code divides it among the atoms, and another division would give other shares.", "zero_of_the_shifts": "The blank only adds HfO₂ to HfO₂, which should shift nothing, yet its vacuum step lies 0.26 ± 0.05 V from that of the stack with no layer, for an unknown cause. So the zero of these shifts is unsure by about that much, and those from the blank were mostly more negative than the measured ones. This layer's mean shift is negative from the blank and positive from the stack with no layer, so the calculation doesn't show which way it moves a threshold.", "threshold_shift_of_all_cells_V": {"mean": -0.189, "standard_error": 0.071, "cells": 127, "mean_from_the_stack_with_no_layer": 0.075}, "r2SCAN": {"vacuum_step_hafnia_less_silica_eV": -1.865, "slab_gap_eV": 3.736, "highest_filled_state_shares": {"Si": 0.01, "O": 0.96, "Hf": 0.02, "B": 0.0, "Ta": 0.02}, "lowest_empty_state_shares": {"Si": 0.01, "O": 0.34, "Hf": 0.08, "B": 0.0, "Ta": 0.57}, "threshold_shift_V": 0.248, "largest_force_left_eV_per_angstrom": 0.075, "dopants": {"B": {"effective_coordination_number": 2.97, "oxygen_bond_angstrom": 1.366, "share_of_its_oxygens_on_Si": 0.17, "share_of_its_oxygens_on_Hf": 0.67}, "Ta": {"effective_coordination_number": 4.87, "oxygen_bond_angstrom": 1.931, "share_of_its_oxygens_on_Si": 0.3, "share_of_its_oxygens_on_Hf": 0.59}}, "Si_O_Si_bridges": 43, "oxygens_on_one_Si": 10, "O_O_bonds": 0}, "structure_from_the_learned_potentials": {"cell_angstrom": [10.5, 10.5, 29.0], "elements": "Si O Si O O O O O O Si O O O O Si Si O Si O Si O O O O Si O Si Si O O Si O O Si Si Si O O O Si O Si O O O Si Si Si Si O O O O O O O O O O O Si Si O O Si O O Si O O O O Hf O O O O O O O O O O O Hf Hf Hf O Hf O O O O O Hf Hf O O Hf O Hf O O O Hf O O O O Hf Hf O O Hf O O O O Hf Hf O O Hf Hf O O Hf O O Hf O O O Hf Hf O O O Hf O Hf O Hf O O O O B Ta Ta O O O O O Ta B Ta O O O O O O O Ta O Ta O O", "tags": "11101010110010101110000110000110000010011010110111100110111000100001110011112122211211121222111221212222121122212221211121121112211112211221222211111111111111111111111111", "positions_angstrom": [[4.291, 9.887, 11.536], [10.376, 1.177, 10.354], [4.148, 9.848, 14.571], [9.895, 1.526, 6.015], [5.91, 9.909, 11.684], [2.95, 8.216, 5.292], [2.908, 0.2, 15.107], [3.954, 6.67, 8.717], [8.146, 4.795, 13.018], [9.961, 0.71, 11.9], [7.539, 0.433, 5.246], [5.524, 9.154, 5.217], [0.869, 7.307, 11.802], [8.316, 4.594, 7.658], [7.404, 9.864, 11.11], [4.426, 3.384, 8.54], [3.723, 0.885, 11.432], [7.206, 4.744, 8.787], [2.024, 2.483, 10.203], [0.412, 2.685, 6.557], [1.203, 8.597, 7.204], [1.874, 0.763, 8.182], [1.94, 2.366, 6.141], [7.276, 6.361, 8.923], [6.981, 7.287, 10.191], [10.326, 4.081, 5.992], [7.068, 9.426, 5.688], [8.041, 10.284, 8.287], [0.317, 2.795, 8.186], [5.814, 8.207, 9.622], [9.468, 2.203, 14.647], [9.375, 7.399, 7.238], [2.1, 6.208, 6.787], [9.219, 7.242, 5.62], [4.06, 9.236, 5.947], [2.875, 1.327, 6.992], [9.894, 1.832, 13.104], [3.12, 4.274, 8.212], [8.546, 5.795, 5.295], [8.121, 5.197, 11.434], [5.48, 0.238, 15.036], [1.636, 7.568, 6.014], [8.012, 8.39, 10.799], [5.764, 4.244, 8.187], [7.628, 4.13, 10.261], [3.408, 2.393, 11.01], [8.265, 1.59, 6.123], [4.352, 8.235, 8.981], [0.357, 6.686, 10.403], [4.59, 2.97, 10.087], [7.388, 0.071, 9.688], [0.289, 7.352, 5.088], [3.415, 0.221, 5.948], [9.544, 5.769, 10.819], [4.439, 2.476, 16.278], [9.588, 9.929, 7.951], [6.865, 6.273, 11.441], [3.654, 9.064, 10.247], [8.43, 0.176, 12.013], [7.849, 1.303, 7.702], [10.303, 8.498, 8.001], [2.657, 5.803, 8.261], [1.485, 5.951, 9.44], [7.112, 9.356, 7.32], [8.732, 4.411, 6.114], [4.313, 8.902, 7.498], [8.168, 8.371, 5.086], [0.972, 1.731, 9.238], [1.484, 4.749, 13.087], [10.434, 7.99, 9.512], [4.19, 2.051, 7.638], [7.878, 3.098, 5.621], [2.764, 1.845, 19.769], [9.477, 5.796, 18.3], [0.824, 0.371, 20.133], [2.441, 1.358, 17.918], [0.858, 4.182, 23.913], [0.984, 2.993, 19.779], [4.359, 4.183, 23.913], [0.858, 9.432, 23.914], [9.61, 1.773, 21.904], [4.384, 6.292, 20.306], [4.407, 0.618, 20.266], [7.859, 9.431, 23.913], [7.946, 4.44, 18.251], [4.547, 4.171, 17.687], [6.226, 6.874, 19.771], [4.36, 9.431, 23.913], [2.195, 7.68, 16.408], [6.11, 9.748, 22.094], [6.107, 1.775, 21.904], [9.61, 9.748, 22.093], [7.807, 8.208, 19.999], [1.068, 9.369, 16.855], [0.773, 4.6, 18.415], [2.608, 8.281, 23.484], [4.356, 6.991, 23.851], [10.056, 8.983, 19.31], [9.61, 3.032, 23.486], [1.865, 8.741, 19.714], [4.36, 5.616, 22.383], [7.861, 4.182, 23.914], [7.862, 6.99, 23.854], [4.36, 1.741, 23.86], [9.572, 7.059, 19.825], [2.609, 4.5, 22.095], [2.868, 4.846, 18.563], [7.927, 1.801, 15.295], [9.61, 4.496, 22.091], [6.11, 3.031, 23.487], [9.61, 8.28, 23.485], [7.796, 0.495, 20.199], [0.859, 6.99, 23.857], [4.361, 0.369, 22.388], [2.603, 7.027, 21.9], [2.432, 5.923, 15.466], [0.86, 1.741, 23.859], [1.411, 3.726, 16.64], [2.257, 1.802, 16.034], [2.634, 6.89, 19.472], [2.611, 1.779, 21.905], [9.648, 3.3, 18.123], [7.889, 9.626, 18.595], [2.609, 3.033, 23.488], [9.286, 0.645, 18.025], [0.086, 1.453, 15.66], [9.608, 1.924, 19.61], [6.11, 4.499, 22.095], [6.11, 7.024, 21.902], [6.119, 1.775, 19.715], [7.881, 5.728, 20.231], [7.8, 2.988, 19.821], [10.238, 6.061, 15.447], [7.86, 0.366, 22.386], [0.859, 5.618, 22.384], [0.83, 5.903, 20.23], [1.263, 6.701, 17.862], [7.859, 1.74, 23.856], [0.861, 0.368, 22.387], [9.146, 7.268, 13.569], [7.862, 5.615, 22.384], [9.612, 7.024, 21.902], [6.109, 8.281, 23.483], [2.61, 9.752, 22.096], [0.458, 9.999, 12.252], [3.729, 7.518, 17.766], [4.892, 5.553, 16.223], [0.785, 9.53, 19.665], [9.985, 10.098, 16.346], [8.466, 5.769, 14.692], [3.299, 3.353, 12.288], [8.604, 8.94, 16.888], [4.278, 8.43, 15.431], [6.318, 8.02, 17.993], [3.91, 9.39, 13.038], [6.217, 1.55, 16.255], [2.334, 3.688, 13.16], [1.076, 4.776, 15.006], [6.947, 7.038, 15.217], [1.521, 8.14, 14.466], [6.453, 2.952, 17.623], [2.199, 3.027, 14.367], [6.368, 0.462, 17.826], [6.049, 5.32, 18.49], [4.461, 2.975, 19.419], [0.179, 8.371, 13.277], [9.742, 3.78, 14.771], [5.511, 7.265, 16.396], [7.85, 4.881, 16.252], [9.767, 9.66, 14.577]]}, "structure_after_r2SCAN": {"cell_angstrom": [10.5, 10.5, 29.0], "elements": "Si O Si O O O O O O Si O O O O Si Si O Si O Si O O O O Si O Si Si O O Si O O Si Si Si O O O Si O Si O O O Si Si Si Si O O O O O O O O O O O Si Si O O Si O O Si O O O O Hf O O O O O O O O O O O Hf Hf Hf O Hf O O O O O Hf Hf O O Hf O Hf O O O Hf O O O O Hf Hf O O Hf O O O O Hf Hf O O Hf Hf O O Hf O O Hf O O O Hf Hf O O O Hf O Hf O Hf O O O O B Ta Ta O O O O O Ta B Ta O O O O O O O Ta O Ta O O", "tags": "11101010110010101110000110000110000010011010110111100110111000100001110011112122211211121222111221212222121122212221211121121112211112211221222211111111111111111111111111", "positions_angstrom": [[4.332, 9.853, 11.49], [10.425, 1.097, 10.3], [4.375, 9.536, 14.441], [9.895, 1.526, 6.015], [5.942, 10.013, 11.659], [2.95, 8.216, 5.292], [3.17, -0.06, 14.968], [3.954, 6.67, 8.717], [8.296, 4.594, 12.946], [10.079, 0.548, 11.817], [7.539, 0.433, 5.246], [5.524, 9.154, 5.217], [0.998, 7.139, 11.718], [8.316, 4.594, 7.658], [7.442, 9.855, 11.131], [4.426, 3.384, 8.54], [3.697, 0.833, 11.532], [7.207, 4.72, 8.784], [2.069, 2.441, 10.206], [0.412, 2.685, 6.557], [1.203, 8.597, 7.204], [1.874, 0.763, 8.182], [1.94, 2.366, 6.141], [7.278, 6.334, 8.971], [6.983, 7.231, 10.26], [10.326, 4.081, 5.992], [7.068, 9.426, 5.688], [8.041, 10.284, 8.287], [0.317, 2.795, 8.186], [5.798, 8.14, 9.7], [9.761, 1.941, 14.568], [9.375, 7.399, 7.238], [2.1, 6.208, 6.787], [9.219, 7.242, 5.62], [4.06, 9.236, 5.947], [2.875, 1.327, 6.992], [10.179, 1.638, 13.028], [3.12, 4.274, 8.212], [8.546, 5.795, 5.295], [8.175, 5.095, 11.398], [5.753, -0.144, 14.885], [1.636, 7.568, 6.014], [7.99, 8.349, 10.878], [5.764, 4.244, 8.187], [7.644, 4.059, 10.228], [3.478, 2.317, 10.973], [8.265, 1.59, 6.123], [4.373, 8.225, 8.97], [0.364, 6.62, 10.336], [4.664, 2.832, 10.028], [7.43, 0.034, 9.7], [0.289, 7.352, 5.088], [3.415, 0.221, 5.948], [9.562, 5.71, 10.761], [4.796, 2.159, 16.075], [9.588, 9.929, 7.951], [6.928, 6.178, 11.488], [3.67, 9.113, 10.178], [8.516, 0.138, 12.006], [7.849, 1.303, 7.702], [10.303, 8.498, 8.001], [2.657, 5.803, 8.261], [1.46, 5.89, 9.375], [7.112, 9.356, 7.32], [8.732, 4.411, 6.114], [4.313, 8.902, 7.498], [8.168, 8.371, 5.086], [0.996, 1.728, 9.224], [1.556, 4.551, 12.983], [10.43, 7.962, 9.509], [4.19, 2.051, 7.638], [7.878, 3.098, 5.621], [3.164, 1.428, 19.579], [9.867, 5.352, 18.136], [1.204, -0.046, 19.921], [2.808, 1.121, 17.699], [1.272, 3.73, 23.717], [1.372, 2.566, 19.648], [4.773, 3.731, 23.717], [1.273, 8.98, 23.717], [10.025, 1.321, 21.708], [4.779, 5.882, 20.121], [4.804, 0.178, 20.058], [8.273, 8.979, 23.716], [8.324, 4.023, 18.114], [4.923, 3.775, 17.535], [6.626, 6.436, 19.598], [4.774, 8.979, 23.717], [2.436, 7.377, 16.283], [6.524, 9.296, 21.897], [6.522, 1.323, 21.708], [10.024, 9.296, 21.896], [8.212, 7.755, 19.795], [1.412, 9.116, 16.769], [1.143, 4.172, 18.3], [3.022, 7.829, 23.288], [4.77, 6.539, 23.655], [10.389, 8.607, 19.112], [10.024, 2.58, 23.29], [2.167, 8.284, 19.593], [4.774, 5.164, 22.187], [8.275, 3.73, 23.718], [8.276, 6.538, 23.658], [4.775, 1.289, 23.664], [10.006, 6.654, 19.619], [3.023, 4.048, 21.899], [3.245, 4.463, 18.41], [8.236, 1.479, 15.17], [10.024, 4.044, 21.895], [6.524, 2.579, 23.291], [10.024, 7.828, 23.288], [8.179, 0.049, 20.011], [1.273, 6.538, 23.661], [4.775, -0.083, 22.192], [3.018, 6.575, 21.704], [2.696, 5.683, 15.272], [1.274, 1.289, 23.663], [1.723, 3.469, 16.478], [2.541, 1.57, 15.82], [3.015, 6.474, 19.321], [3.025, 1.327, 21.709], [10.028, 2.871, 17.984], [8.228, 9.183, 18.406], [3.023, 2.581, 23.292], [9.582, 0.271, 17.831], [0.403, 1.191, 15.551], [9.985, 1.495, 19.453], [6.525, 4.047, 21.899], [6.524, 6.572, 21.705], [6.506, 1.35, 19.506], [8.303, 5.297, 20.041], [8.182, 2.548, 19.672], [10.452, 5.833, 15.373], [8.275, -0.086, 22.19], [1.273, 5.166, 22.188], [1.226, 5.46, 20.069], [1.579, 6.341, 17.747], [8.273, 1.288, 23.659], [1.275, -0.084, 22.191], [9.33, 7.054, 13.506], [8.276, 5.163, 22.188], [10.027, 6.572, 21.706], [6.523, 7.829, 23.287], [3.024, 9.3, 21.9], [0.526, 9.777, 12.074], [4.023, 7.195, 17.614], [5.168, 5.22, 16.134], [1.122, 9.115, 19.476], [10.307, 9.791, 16.225], [8.672, 5.533, 14.615], [3.497, 3.392, 12.159], [9.022, 8.504, 16.738], [4.464, 8.112, 15.284], [6.625, 7.628, 17.85], [4.045, 9.125, 12.914], [6.529, 1.174, 16.076], [2.502, 3.575, 13.031], [1.278, 4.563, 14.905], [7.162, 6.76, 15.1], [1.655, 7.919, 14.384], [6.801, 2.519, 17.503], [2.43, 2.831, 14.193], [6.704, 0.041, 17.624], [6.421, 4.864, 18.377], [4.838, 2.563, 19.274], [0.321, 8.186, 13.188], [9.976, 3.523, 14.715], [5.711, 6.957, 16.274], [8.101, 4.595, 16.165], [9.937, 9.519, 14.438]]}, "run_times": ["melt and quench of 2 cells with the learned potential PET-MAD, 64 runs (170 atoms): 2,229 to 7,857 s each on 4 vCPUs (AMD EPYC, Intel Xeon).", "r²SCAN relaxation, 128 runs (170 atoms): 117 to 1,176 s each on 16 vCPUs (AMD EPYC, Intel Xeon).", "HSE06 single point, 4 runs (170 atoms): 427 to 1,407 s each on 16 vCPUs (AMD EPYC, Intel Xeon)."]}